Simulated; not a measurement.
{"formula": "La15Mg4Al", "space_group": "P4/mmm", "property": "electric field gradients and quadrupole couplings", "method": {"name": "r²SCAN", "program": "dft", "known_error": "In our tests on 74 crystals, 83 quadrupole couplings of various elements lay typically 10% from the measured ones, and within 25% four times in five, though small ones can be far off."}, "notes": ["The gradients are for atoms at rest. Vzz is the tensor's principal value of largest size. A coupling is the size of eQVzz/h, for the isotope's tabulated quadrupole moment Q (Stone, IAEA, INDC(NDS)-0833, 2021). A site's number counts its element's sites in the structure's order."], "caution": "Some of these results are doubtful; see the notes after them.", "values": {"sites": {"La1": {"Vzz_1e21_V_per_m2": -6.78, "asymmetry": 0.0, "isotope": "139La", "quadrupole_coupling_size_MHz": 33.8, "highest_NQR_line_MHz": 7.23}, "La2": {"Vzz_1e21_V_per_m2": 7.16, "asymmetry": 0.58, "isotope": "139La", "quadrupole_coupling_size_MHz": 35.7, "highest_NQR_line_MHz": 7.37}, "La3": {"Vzz_1e21_V_per_m2": 0.28, "asymmetry": 0.0, "isotope": "139La", "quadrupole_coupling_size_MHz": 1.39, "highest_NQR_line_MHz": 0.298}, "La4": {"Vzz_1e21_V_per_m2": -4.71, "asymmetry": 0.0, "isotope": "139La", "quadrupole_coupling_size_MHz": 23.5, "highest_NQR_line_MHz": 5.03}, "La5": {"Vzz_1e21_V_per_m2": -13.3, "asymmetry": 0.93, "isotope": "139La", "quadrupole_coupling_size_MHz": 66.4, "highest_NQR_line_MHz": 12.9}, "La6": {"Vzz_1e21_V_per_m2": 14.7, "asymmetry": 0.82, "isotope": "139La", "quadrupole_coupling_size_MHz": 73.2, "highest_NQR_line_MHz": 14.6}, "Mg1": {"Vzz_1e21_V_per_m2": 0.52, "asymmetry": 0.0, "isotope": "25Mg", "quadrupole_coupling_size_MHz": 2.52, "highest_NQR_line_MHz": 0.757}, "Mg2": {"Vzz_1e21_V_per_m2": 0.18, "asymmetry": 0.0, "isotope": "25Mg", "quadrupole_coupling_size_MHz": 0.861, "highest_NQR_line_MHz": 0.258}, "Al": {"Vzz_1e21_V_per_m2": -0.18, "asymmetry": 0.0, "Vzz_axis": "along c (towards a neighbouring Mg)", "isotope": "27Al", "quadrupole_coupling_size_MHz": 0.651, "highest_NQR_line_MHz": 0.195}}}, "structure": {"cell": {"a": 5.852, "c": 19.497}, "sites": [["La", "1a", 0, 0, 0], ["La", "2e", 0, 0.5, 0.5], ["La", "2g", 0, 0, 0.2], ["La", "2g", 0, 0, 0.3795], ["La", "4i", 0, 0.5, 0.0934], ["La", "4i", 0, 0.5, 0.3029], ["Mg", "2h", 0.5, 0.5, 0.1978], ["Mg", "2h", 0.5, 0.5, 0.4026], ["Al", "1c", 0.5, 0.5, 0]], "relaxed_in": "r²SCAN", "starting_structure": "a calculated one from the Alexandria database"}, "ground_state": {"method": "r²SCAN", "program": "dft", "energy_above_hull_meV_per_atom": 87, "magnetic_order": "none"}, "notes_on_the_results": {"notes": ["By Löwdin's projections, Al's p orbital along the axis of Vzz holds 0.88 electrons, and the two across it 0.71 each on average. These counts move charge from anions to cations, so they compare only between sites with like neighbours, and to about 0.03 electron. In our tests an imbalance of under 0.2 electron followed the gradient poorly.", "At La1, La2, La3, La4, La5, La6, Mg1 and Mg2, a coarser mesh of k-points may change the gradient by up to a quarter, or by 0.04 × 10²¹ V/m² where it is small.", "Where the asymmetry is near 1, Vzz's sign and axis say little.", "The remaining notes are on the crystal's structure and ground state.", "Started from a learned potential's guess instead, DFT relaxes the crystal into another form, with space group P4/mmm and 33.20 Å³ per atom, which is 47 meV per atom lower, and which the energy above the hull doesn't count."]}, "run_times": {"this_property": ["r²SCAN single point with electric field gradients, 2 runs (20 atoms): 15 s (288 k-points) and 24 s (144 k-points) on 16 vCPUs.", "r²SCAN single point (20 atoms, 324 k-points): 23 s on 16 vCPUs (AMD EPYC).", "Together these used 17 vCPU-minutes."]}}